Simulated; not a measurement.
{"formula": "MgZnTeSe", "space_group": "R3m", "property": "point defect", "of": {"defect": "Se vacancy"}, "method": {"name": "r²SCAN+rVV10 supercell at one k-point, searched from several starting structures in PBEsol, corrected for its size, and set against HSE06's band edges", "program": "VASP 6.6.1, with our DFT code for the band edges and the permittivity, and pydefect 0.10.1 for the correction", "known_error": "Seven anion vacancies' levels were 0.6 eV from measured ones on average; formation energies were 0.5 eV off for Schottky and Frenkel pairs, nearly all in halides, and a like calculation of neutral oxygen vacancies was 0.8 eV off."}, "notes": ["Charges from +2 to −2 were calculated, in a supercell of 48 atoms whose images lie 11.3 Å apart. There, at one mean-value k-point, away from Γ, VASP relaxed 14 defect structures with PBEsol, and then, with r²SCAN+rVV10, the best at each charge that the defect held. A relaxation stops, often at its first step in the second functional, once it is predicted to gain under 4 meV more in the first or 8 meV in the second, and that gain is counted. One that runs out of steps may have up to 50 meV left. The size correction (after Kumagai and Oba) uses a static permittivity of 8.4.", "The remaining notes are on the crystal's structure and ground state.", "The gap in r²SCAN+rVV10 is typically 20 to 30% too narrow, by our tests.", "With spin–orbit coupling a gap in r²SCAN+rVV10 is usually too narrow, so it needn't be nearer the real one than the gap without."], "caution": "Some of these results are doubtful; see the notes after them.", "values": {"host_band_gap_eV": 2.54, "stable_charges": [2, 0, -1], "transition_levels": [{"charges": "+2/0", "above_valence_band_eV": 0.71, "below_conduction_band_eV": 1.82}, {"charges": "0/-1", "above_valence_band_eV": 2.21, "below_conduction_band_eV": 0.32}], "formation_energy_with_fermi_level_at_valence_band_top_eV": {"+2": 0.71, "+1": 1.68, "0": 2.13, "-1": 4.34, "-2": 7.01}, "formation_energy_with_fermi_level_in_mid_gap_eV": 2.13, "growth_for_these_energies": {"favours_the_defect": "most", "chemical_potentials_from_elements_at_0_K_eV": {"Se": -1.96}, "in_equilibrium_with": ["the phases into which the crystal would decompose, in its place", "elemental Zn", "solid MgSe from the Materials Project", "solid ZnTe from the Materials Project", "solid MgTe from the Materials Project"]}, "opposite_growth": {"chemical_potentials_from_elements_at_0_K_eV": {"Se": -0.59}, "in_equilibrium_with": ["the phases into which the crystal would decompose, in its place", "elemental Te", "solid ZnTe from the Materials Project", "solid ZnSe from the Materials Project"], "adds_to_formation_energy_eV": 1.37}, "unpaired_electrons": {"+2": 0, "0": 0, "-1": 1}, "capture_of_a_carrier": {"charge_before": 2, "captures": "electron", "zero_phonon_line_eV": 1.56, "relaxation_energy_eV": 0.92, "mean_phonon_energy_meV": 13, "huang_rhys_factor": 72.7, "classical_barrier_to_nonradiative_capture_eV": 0.11, "emission_peak_if_radiative_eV": 0.64, "emission_width_at_300_K_eV": 0.52}}, "structure": {"cell": {"a": 4.263, "c": 20.817}, "sites": [["Mg", "3a", 0, 0, 0], ["Zn", "3a", 0, 0, 0.4881], ["Te", "3a", 0, 0, 0.8654], ["Se", "3a", 0, 0, 0.37]], "relaxed_in": "r²SCAN+rVV10", "starting_structure": "a calculated one, made by putting other elements into a structure from the Materials Project or the Crystallography Open Database and relaxing it with the learned potential PET-OMat"}, "ground_state": {"method": "r²SCAN+rVV10", "program": "our DFT code", "energy_above_hull_meV_per_atom": 38, "magnetic_order": "none"}, "notes_on_the_results": {"notes": ["Aligned by the mean electrostatic potential, HSE06's valence-band top lies 0.27 eV below r²SCAN+rVV10's, and its conduction-band bottom 0.10 eV above r²SCAN+rVV10's, whose gap is 2.16 eV with the supercell's settings. These values leave out spin–orbit coupling, which narrows the ground state's gap by 0.25 eV. Unless it is said below, a deep level stays put while those edges move, so its depth changes by that edge's shift.", "The level (+2/0) takes more than one electron at once (negative U), and there the charge +1 lies 0.26 eV higher.", "At a charge of +2, its nearest Zn (at first 2.46 Å away) moves about 0.7 Å outwards, and its 3 nearest Mg (at first 2.58 Å away) move about 0.65 Å outwards. At a charge of 0, its nearest Zn (at first 2.46 Å away) moves about 0.75 Å inwards, and its 3 nearest Mg (at first 2.58 Å away) move about 0.25 Å inwards. At a charge of −1, with one unpaired electron and 54% of the atoms' spin on one Zn and three Mg, one Zn atom nearby moves 1.0 Å towards the site, and then has 3 Te at 2.82 to 3.03 Å and 3 Mg at 2.84 to 3.16 Å.", "These energies put the crystal 38 meV per atom above its competing phases of other formulas, so it is taken as level with them, which narrows the chemical potentials' range or fixes them.", "At a charge of +2 the defect can capture an electron from the conduction-band bottom, which frees 1.56 eV. The atoms then move, by 6.5 amu^½ Å in mass-weighted distance, and give 0.92 eV to phonons, so the emission peaks at 0.64 eV. Of that relaxation, 0.07 eV is the correction for the cell's size, mostly for the ions' polarisation beyond it. The motion and its forces are only those within the cell. By the forces that set off that motion, the phonons' mean energy is 13 meV, and so the Huang–Rhys factor is 73. That makes the band 0.25 eV wide at half its height in the cold, and 0.52 eV at 300 K. The two states' parabolas cross 0.11 eV up, which is the classical barrier to capture without light. Any error in HSE06's gap passes into these energies. This capture is at the level (+2/+1), 0.98 eV above the valence-band top and 1.56 eV below the conduction-band bottom. That isn't among the levels above, since the state at a charge of +1 misses being stable by 0.26 eV where it comes nearest. In that state, with one unpaired electron, its nearest Zn (at first 2.46 Å away) moves about 0.45 Å outwards, and its 3 nearest Mg (at first 2.58 Å away) move about 0.05 Å outwards. Stiff modes rule the phonons' mean energy, so the Huang–Rhys factor is a lower bound. In our tests in GaN, this method's emission peaks were 0.15 to 0.9 eV too low.", "Only the nearest neighbours are listed, so longer bonds may be left out. HSE06 often makes so wide a gap too narrow, by a few tenths of an eV or, in the widest, by over 2 eV, so levels may lie further from one edge or both than is given, and one just inside the true gap may be missed. The edges' error also passes into the formation energies of charged states, and of those with a shallow or localised carrier."]}, "run_times": {"this_property": ["Our DFT code, r²SCAN single point, 2 runs (4 atoms): 8 s (108 k-points) and 24 s (392 k-points) on 4 vCPUs.", "Our DFT code, r²SCAN single point with band energies, 2 runs (4 atoms, 108 k-points): 4 s (bands at 3 k-points) and 12 s (bands at 68 k-points) on 4 vCPUs (Intel Xeon).", "Our DFT code, HSE06 single point (4 atoms, 108 k-points): 14 s on 16 vCPUs (AMD EPYC).", "Our DFT code, r²SCAN single point with band energies (4 atoms, 196 k-points, bands at 4 k-points): 7 s on 4 vCPUs (AMD EPYC).", "Our DFT code, r²SCAN DFPT Γ-point phonons, permittivity and Born charges with their ground state (4 atoms, 196 k-points, further k-points of its own for the field's response): 57 s on 4 vCPUs (AMD EPYC).", "pydefect, finite-size charge corrections, 16 runs: 2 to 3 s each on 4 vCPUs (AMD EPYC), summing to 33 s.", "Its runs, timed or not, include those on the perfect crystal, and any on an element, but not those behind its hull of competing phases."]}}